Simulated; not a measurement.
{"formula": "CaAuBi", "space_group": "R3m", "property": "Mössbauer parameters", "of": {"nucleus": "197Au"}, "method": {"name": "r²SCAN+rVV10", "program": "our DFT code", "known_error": "Those of linear gold(I) were 11 to 38% too small, and those of square-planar gold(III) up to 1.9 mm/s off, most of all where the measured one is near zero."}, "notes": ["Spin–orbit coupling is left out, which can move the gradients at and beside Au and Bi. In our tests it moved some heavy elements' by next to nothing, and Bi's in Bi₂Se₃ by over half.", "The line was fitted to shifts from −1.47 to +2.45 mm/s, so one outside that range may be further off."], "structure": {"cell": {"a": 4.762, "c": 24.781}, "sites": [["Ca", "3a", 0, 0, 0], ["Ca", "3a", 0, 0, 0.1665], ["Au", "3a", 0, 0, 0.2879], ["Au", "3a", 0, 0, 0.7643], ["Bi", "3a", 0, 0, 0.411], ["Bi", "3a", 0, 0, 0.5813]], "relaxed_in": "r²SCAN+rVV10", "starting_structure": "a calculated one from the Alexandria database"}, "values": {"sites": {"Au1": {"isomer_shift_mm_per_s": null, "quadrupole_splitting_mm_per_s": 1.08, "Vzz_1e21_V_per_m2": 10.1, "asymmetry": 0, "Vzz_axis": "along c (along its bonds to Bi and Ca)"}, "Au2": {"isomer_shift_mm_per_s": null, "quadrupole_splitting_mm_per_s": 3.88, "Vzz_1e21_V_per_m2": 36.6, "asymmetry": 0, "Vzz_axis": "along c"}}}, "ground_state": {"method": "r²SCAN+rVV10", "program": "our DFT code", "energy_above_hull_meV_per_atom": 82, "magnetic_order": "none"}, "repeats": [{"of": "a Mössbauer calculation", "report": ["Where the record gives no value, any figure that this repeat has for it isn't a value either.", "Mössbauer parameters of ¹⁹⁷Au, by VASP in r²SCAN+rVV10, for the crystal at rest and without moments. Every atom is held where it was in our DFT code's calculation of the quadrupole splitting.", "Au1: quadrupole splitting +1.12 mm/s, from Vzz = +10.6 along c (along its bonds to Bi and Ca) and η = 0.", "Au2: quadrupole splitting +4.27 mm/s, from Vzz = +40.3 along c and η = 0.", "The isomer shift isn't repeated, since VASP gives no density at a nucleus.", "Vzz is in 10²¹ V/m², and the splitting is for Q = +547 mb.", "Spin–orbit coupling is left out, which can move the gradients at and beside Au and Bi.", "The number of sites follows from the structure, which the repeat holds, so it isn't checked.", "In our repeats of about 150 crystals, VASP's gradients of over 10²¹ V/m² at Os to Hg differed in size from those of our DFT code by a median 19%, and were the larger four times in five."]}], "notes_on_the_results": {"notes": ["The parameters are for atoms at rest. Velocities are for the γ ray of 77.3 keV. The splitting has the sign of eQVzz, for the ground level's tabulated quadrupole moment Q of +547 mb (Stone, IAEA, INDC(NDS)-0833, 2021). A site's number counts its element's sites in the structure's order.", "At Au1 the isomer shift comes out as +3.57 mm/s.", "At Au2 the isomer shift comes out as +3.46 mm/s.", "By Löwdin's projections in our DFT code, Au1's d orbitals hold 9.68 electrons, and dxy + dx²−y² − (dxz + dyz)/2 − dz² is −0.01, with z along the axis of Vzz; Au2's d orbitals hold 9.72 electrons, and dxy + dx²−y² − (dxz + dyz)/2 − dz² is −0.06, with z along the axis of Vzz. These counts move charge from anions to cations, so they compare only between sites with like neighbours, and to about 0.03 electron. A positive imbalance makes Vzz more positive, but uneven p orbitals, which aren't counted, often outweigh it.", "The isomer shift is against a source in Pt, from the density at the nucleus by a straight line that is fitted to the measured shifts of 12 sites. It misses those by nearly a fifth of their range, so the shift isn't given as a value.", "The remaining notes are on the crystal's structure and ground state.", "The crystal lies 82 meV per atom above another structure of this formula, a measured one (COD 1510599) in space group F-43m.", "Spin–orbit coupling takes the ground state's density of states at the Fermi level from 0.21 to 0.25 per eV per atom."]}, "run_times": {"this_property": ["Our DFT code, r²SCAN+rVV10 single point with electric field gradients (6 atoms, 2,916 k-points): 2.5 min on 4 vCPUs (Intel Xeon).", "Our DFT code, r²SCAN+rVV10 single point with electric field gradients on a coarser k-mesh as a check (6 atoms, 1,323 k-points): 74 s on 4 vCPUs (Intel Xeon).", "Our DFT code, r²SCAN+rVV10 single point (6 atoms, 578 k-points): 52 s on 4 vCPUs (Intel Xeon).", "Together these used 19 vCPU-minutes."]}}